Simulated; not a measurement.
{"formula": "LaAu3Ga3", "space_group": "Pmmn", "property": "relaxed structure and formation energy", "method": {"name": "r²SCAN", "program": "our DFT code", "known_error": "On alloys and other crystals with few anions or none in our tests, it missed measured formation enthalpies by 0.05 eV per atom and volumes by 1.5% on average. Its competing phases and elements may have used any of our builds. Put on one zero, their energies agreed within 0.13 meV per atom in nine of ten, but about one magnetic run in fifty ended in another state."}, "notes": ["A learned potential took the relaxation's first steps, and DFT finished it. No distortion of lower symmetry was looked for, except any that an order of spins or orbitals brings, so the crystal may be unstable against one.", "The values with spin–orbit coupling rest on a further run, with no atom moved. All the others leave it out. In our tests on six compounds, our DFT code and VASP differed by 0.01 eV per atom on average in the coupling's effect on the formation energy.", "The hull is built from a list of measured and predicted phases of these elements, in the same method. Most of those were relaxed by a learned potential and then loosely by DFT, which in a few left the potential's cell as it was.", "In our tests the cohesive energies of 22 transition metals missed by 0.4 eV per atom on average, and a compound carries its elements' errors in proportion.", "The states at the Fermi level are averaged over about 0.1 eV.", "A label such as Au1 counts that element's sites, in the structure's order.", "The formation energy is relative to double hcp La, fcc Au and α-Ga.", "Our list of phases has no other structure of this formula, so none was compared."], "values": {"formation_energy_eV_per_atom": -0.613, "energy_above_hull_meV_per_atom": 0, "cohesive_energy_eV_per_atom": 3.86, "band_gap_eV": 0.0, "states_at_fermi_level_per_eV_per_atom": 0.3, "unenhanced_sommerfeld_coefficient_mJ_per_K2_per_mol_of_atoms": 0.71, "density_g_per_cm3": 11.32, "volume_Å3_per_atom": 19.67, "magnetic_order": "none", "formation_energy_with_spin_orbit_eV_per_atom": -0.632, "band_gap_with_spin_orbit_eV": 0.0, "states_at_fermi_level_with_spin_orbit_per_eV_per_atom": 0.3, "dimensions_of_bonding": 3, "is_polar": false, "nearest_neighbours_Å": {"Au–Ga": 2.55, "La–Au": 3.23}, "neighbours": {"La": "8 Au (4 at 3.23, 2 at 3.47 and 2 at 3.57 Å) and 8 Ga (4 at 3.32, 2 at 3.42 and 2 at 3.67 Å)", "Au1": "7 Ga (2 at 2.63, 4 at 2.67 and 1 at 2.71 Å) and 2 La at 3.57 Å", "Au2": "4 Ga (1 at 2.55, 1 at 2.69 and 2 at 2.78 Å), 3 Au (2 at 2.86 and 1 at 3.22 Å) and 3 La (2 at 3.23 and 1 at 3.47 Å)", "Ga1": "7 Au (2 at 2.69, 1 at 2.71 and 4 at 2.78 Å), 4 Ga at 3.53 Å and 2 La at 3.67 Å", "Ga2": "4 Au (1 at 2.55, 1 at 2.63 and 2 at 2.67 Å), 3 Ga (1 at 2.75 and 2 at 3.06 Å) and 3 La (2 at 3.32 and 1 at 3.42 Å)"}, "lowest_mixture_of_other_formulas": [{"formula": "LaAu2Ga2", "space_group": "P4/nmm", "share_of_atoms": 0.714, "formation_energy_eV_per_atom": -0.76, "structure_is_from": "Alexandria"}, {"formula": "AuGa", "space_group": "Pnma", "share_of_atoms": 0.286, "formation_energy_eV_per_atom": -0.219, "structure_is_from": "the Materials Project"}], "energy_above_that_mixture_meV_per_atom": -7}, "structure": {"origin_choice": 2, "cell": {"a": 4.52, "b": 6.969, "c": 8.745}, "sites": [["La", "2a", 0.25, 0.25, 0.2479], ["Au", "2b", 0.25, 0.75, 0.0685], ["Au", "4e", 0.25, 0.019, 0.5989], ["Ga", "2b", 0.25, 0.75, 0.3781], ["Ga", "4e", 0.25, 0.0526, 0.8895]], "relaxed_in": "r²SCAN", "before_relaxation": {"source": "a guess, made by putting other elements into another crystal's structure, and relaxing or resizing it with learned potentials", "space_group": "Pmmn", "origin_choice": 2, "cell": {"a": 4.527, "b": 6.878, "c": 8.716}, "sites": [["La", "2a", 0.25, 0.25, 0.247], ["Au", "2b", 0.25, 0.75, 0.0705], ["Au", "4e", 0.25, 0.0263, 0.5975], ["Ga", "2b", 0.25, 0.75, 0.3814], ["Ga", "4e", 0.25, 0.0513, 0.8887]]}}, "notes_on_the_results": {"notes": ["The relaxed crystal is itself among the listed phases, one built by analogy with a form of SrAu₃In₃.", "No lower state came from starting with parallel spins."]}, "run_times": {"relaxation_and_ground_state": ["The learned potential PET-MAD, first guess at the structure, which DFT may not use (14 atoms): 23 s on 4 vCPUs (Intel Xeon).", "Our DFT code, r²SCAN single point, 4 runs (14 atoms): from 13 s (120 k-points, light settings) to 26 s (120 k-points, spin-polarised, light settings) on 4 vCPUs (AMD EPYC), summing to 77 s.", "Our DFT code, r²SCAN single point (14 atoms, 320 k-points): 14 s on 16 vCPUs (AMD EPYC).", "Our DFT code, r²SCAN relaxation, 2 runs (14 atoms, 5 steps): 20 s (144 k-points) and 26 s (320 k-points) on 16 vCPUs (AMD EPYC).", "Our DFT code, r²SCAN single point with band energies (14 atoms, 168 k-points, bands at 174 k-points): 26 s on 16 vCPUs (AMD EPYC).", "Our DFT code, r²SCAN single point with density of states (14 atoms, 108 k-points, 864-point k-mesh for the density of states): 18 s on 16 vCPUs (AMD EPYC).", "Our DFT code, r²SCAN+SOC single point with density of states (14 atoms, 108 k-points, 864-point k-mesh for the density of states): 66 s on 16 vCPUs (AMD EPYC).", "Together these used 52 vCPU-minutes."]}}